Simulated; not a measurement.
{"material": "In₂Se₃-oct on PdS₂", "family": "stacked monolayers of unlike semiconductors", "design": {"first": "PdS2", "second": "In2Se3-oct"}, "what": "The band offsets of one monolayer on another. The barrier for an electron is the second sheet's conduction edge less the first's, and for a hole the first's valence edge less the second's. Where a sheet's two faces are of different elements, the one named last faces the other sheet. A polar sheet's free structure may be given either way up. No sheet's stability was tested. Structures are Cartesian, in Å.", "method": "The programs are VASP 6.6.1 (our patched build r9) and our DFT code, both without spin polarisation. Each free sheet is relaxed in r²SCAN+rVV10 in VASP, within its structure type, after a rough relaxation in PBEsol. Its band edges against the vacuum are from HSE06 in VASP, plus a shift by spin–orbit coupling. Its r²SCAN edges, which are given for comparison, are also VASP's, without the coupling. For PdS₂, the spin–orbit shift is from r²SCAN in VASP. For In₂Se₃-oct, the spin–orbit shift is from r²SCAN in VASP. The rise in the vacuum level across In₂Se₃-oct is from HSE06 in VASP, without the coupling. A slightly strained common cell gives the spacing, the binding and the dipole that joining makes, which is added to the offsets. The stack is relaxed in r²SCAN+rVV10 in VASP, with no dipole correction, and then in our DFT code, with a dipole correction, to forces of 0.03 eV/Å. Its binding and dipole are from single points in r²SCAN+rVV10 in our DFT code, with a dipole correction and without spin–orbit coupling. The common cell stands for a twisted or incommensurate stack, on which the spacing and binding depend. The sheets' mixing of states and screening of each other are left out, as are excitons, and an alloy is one ordered cell. The check against measurements used only VASP, with spin–orbit shifts from r²SCAN, so the steps in our DFT code are untested against measurement.", "check_against_measurements": {"summary": "No barrier for electrons was scored against a measurement in this family. Five between dichalcogenides of Mo, W or Pt were missed by 0.07 eV on average (Baranowski 2017, Li 2021, Catanzaro 2023, Zhao 2024, Zhang 2025). The one that was found for another sheet, from MoS₂ into BN, is converted from two measurements for holes that disagree (Xing 2020, Huberich 2026), and the calculation is 1.3 eV under their mean. The barrier for holes failed its check, mostly through doubtful measurements that it missed by up to 2.8 eV, as from WSe₂ into SnS₂ (Zribi 2019). It was 0.4 to 0.5 eV too small into BN from three dichalcogenides (Ulstrup 2019, Sushko 2020, Magorrian 2022), and 0.4 too large from MoSe₂ into PbI₂ (Xiao 2020). From WS₂ into GaS it is 0.97 eV, against 0.58 for stoichiometric GaS and 0.92 for a sulphur-poor film (Lu 2021). The least change below is a guess from those misses. No binding energy was checked.", "properties": {"barrier for electrons": {"bar": "unchecked", "least_change_taken_as_resolved": "0.6 eV"}}, "failed": {"barrier for holes": "an error in a change of 1.12 eV, against a bar of 0.35 and 1.07 for predicting no change, mostly through three doubtful measurements among nine"}}, "first": {"name": "PdS2", "formula": "PdS2", "structure_type": "pentagons, like PdSe₂", "edges_against_the_facing_vacuum_eV": {"r2SCAN": {"valence": -5.717, "conduction": -4.298}, "HSE06": {"valence": -6.219, "conduction": -3.982}, "HSE06_with_spin_orbit_shift": {"valence": -6.212, "conduction": -3.998}}, "edges_in_this_cell's_zone": ["0.41 Å⁻¹ from Γ", "0.81 Å⁻¹ from Γ"], "gap_eV": 2.214, "least_direct_gap_eV": 2.674, "vacuum_rise_from_far_to_facing_side_eV": -0.0, "before_relaxing": {"symbols": ["Pd", "Pd", "S", "S", "S", "S"], "cell": [[5.4168, 0.0, 0.0], [0.0, 5.5388, 0.0], [0.0, 0.0, 15.3176]], "positions": [[0.0, 0.0, 7.6588], [2.7084, 2.7694, 7.6588], [2.112552, -0.636962, 7.0], [-2.112552, 0.636962, 8.3176], [0.595848, 2.132438, 7.0], [-0.595848, -2.132438, 8.3176]]}, "relaxed": {"symbols": ["Pd", "Pd", "S", "S", "S", "S"], "cell": [[5.40475, 0.0, 0.0], [0.0, 5.522563, 0.0], [0.0, 0.0, 15.2937]], "positions": [[0.0, 0.0, 7.64685], [2.702375, 2.761282, 7.64685], [2.150235, 4.914822, 7.0], [3.254515, 0.607741, 8.2937], [0.55214, 2.15354, 7.0], [4.85261, 3.369023, 8.2937]]}}, "second": {"name": "In2Se3-oct", "formula": "In2Se3", "structure_type": "the polar α form, whose octahedral In is nearer the other sheet for oct, and whose tetrahedral In for tet", "edges_against_the_facing_vacuum_eV": {"r2SCAN": {"valence": -6.705, "conduction": -5.499}, "HSE06": {"valence": -6.989, "conduction": -5.432}, "HSE06_with_spin_orbit_shift": {"valence": -6.934, "conduction": -5.43}}, "edges_in_this_cell's_zone": ["Γ", "Γ"], "gap_eV": 1.504, "least_direct_gap_eV": 1.504, "vacuum_rise_from_far_to_facing_side_eV": 1.433, "before_relaxing": {"symbols": ["Se", "In", "Se", "In", "Se"], "cell": [[4.0348, 0.0, 0.0], [-2.0174, 3.494239, 0.0], [0.0, 0.0, 20.217328]], "positions": [[0.0, 0.0, 7.0], [0.0, 2.329493, 8.199109], [0.0, 2.329493, 10.819109], [2.0174, 1.164746, 12.018218], [0.0, 0.0, 13.217328]]}, "relaxed": {"symbols": ["Se", "In", "Se", "In", "Se"], "cell": [[4.032916, 0.0, 0.0], [-2.016458, 3.492607, 0.0], [0.0, 0.0, 20.744168]], "positions": [[0.0, 0.0, 7.0], [-0.0, 2.328405, 8.237844], [-0.0, 2.328405, 10.748834], [2.016458, 1.164202, 12.42927], [0.0, 0.0, 13.744168]]}}, "alignment": "type II, with electrons in In₂Se₃-oct and holes in PdS₂, 0.86 eV apart", "barriers_from_first_into_second_eV": {"electron": -1.351, "hole": 0.641}, "stack": {"principal_strains": [[0.0141, -0.0081], [0.0083, -0.0135]], "spacing_A": 3.152, "rigid_binding_meV_per_A2": 14.83, "rise_of_second_sheet_by_the_dipole_eV": 0.081, "before_relaxing": {"symbols": ["Pd", "Pd", "S", "S", "S", "S", "Pd", "Pd", "S", "S", "S", "S", "Pd", "Pd", "S", "S", "S", "S", "Pd", "Pd", "S", "S", "S", "S", "Pd", "Pd", "S", "S", "S", "S", "Pd", "Pd", "S", "S", "S", "S", "Pd", "Pd", "S", "S", "S", "S", "Se", "In", "Se", "In", "Se", "Se", "In", "Se", "In", "Se", "Se", "In", "Se", "In", "Se", "Se", "In", "Se", "In", "Se", "Se", "In", "Se", "In", "Se", "Se", "In", "Se", "In", "Se", "Se", "In", "Se", "In", "Se", "Se", "In", "Se", "In", "Se", "Se", "In", "Se", "In", "Se", "Se", "In", "Se", "In", "Se", "Se", "In", "Se", "In", "Se", "Se", "In", "Se", "In", "Se", "Se", "In", "Se", "In", "Se", "Se", "In", "Se", "In", "Se", "Se", "In", "Se", "In", "Se"], "cell": [[12.118656, 0.0, 0.0], [2.371139, 17.34184, 0.0], [0.0, 0.0, 25.376868]], "positions": [[12.08109, 12.387028, 7.64685], [8.44925, 11.148325, 7.64685], [8.005944, 8.963094, 7.0], [8.892556, 13.333557, 8.2937], [10.645832, 10.707972, 7.0], [6.252667, 11.588679, 8.2937], [9.672385, 7.432217, 7.64685], [6.040545, 6.193514, 7.64685], [5.597239, 4.008283, 7.0], [6.483851, 8.378746, 8.2937], [8.237128, 5.753161, 7.0], [3.843963, 6.633867, 8.2937], [7.26368, 2.477406, 7.64685], [3.63184, 1.238702, 7.64685], [5.559673, 16.395311, 7.0], [4.075146, 3.423934, 8.2937], [5.828423, 0.79835, 7.0], [1.435258, 1.679056, 8.2937], [7.226115, 14.864434, 7.64685], [3.594274, 13.625731, 7.64685], [3.150968, 11.4405, 7.0], [4.03758, 15.810963, 8.2937], [5.790857, 13.185378, 7.0], [13.516348, 14.066084, 8.2937], [4.81741, 9.909623, 7.64685], [1.185569, 8.670919, 7.64685], [12.86092, 6.485688, 7.0], [1.628875, 10.856151, 8.2937], [3.382152, 8.230567, 7.0], [11.107643, 9.111273, 8.2937], [2.408705, 4.954811, 7.64685], [10.89552, 3.716108, 7.64685], [10.452215, 1.530877, 7.0], [11.338827, 5.90134, 8.2937], [0.973447, 3.275755, 7.0], [8.698938, 4.156462, 8.2937], [0.0, 0.0, 7.64685], [10.857955, 16.103137, 7.64685], [10.414649, 13.917905, 7.0], [8.930122, 0.946529, 8.2937], [13.054537, 15.662784, 7.0], [8.661372, 16.54349, 8.2937], [12.569201, 7.106736, 18.376868], [10.526001, 5.950613, 17.139024], [10.526001, 5.950613, 14.628034], [10.57285, 8.262859, 12.947598], [12.569201, 7.106736, 11.6327], [10.479153, 3.638368, 18.376868], [8.435952, 2.482245, 17.139024], [8.435952, 2.482245, 14.628034], [8.482801, 4.794491, 12.947598], [10.479153, 3.638368, 11.6327], [8.389104, 0.17, 18.376868], [8.717042, 16.355717, 17.139024], [8.717042, 16.355717, 14.628034], [6.392753, 1.326123, 12.947598], [8.389104, 0.17, 11.6327], [12.709746, 14.043472, 18.376868], [10.666546, 12.887349, 17.139024], [10.666546, 12.887349, 14.628034], [10.713395, 15.199595, 12.947598], [12.709746, 14.043472, 11.6327], [10.619698, 10.575104, 18.376868], [8.576497, 9.418981, 17.139024], [8.576497, 9.418981, 14.628034], [8.623346, 11.731227, 12.947598], [10.619698, 10.575104, 11.6327], [8.529649, 7.106736, 18.376868], [6.486449, 5.950613, 17.139024], [6.486449, 5.950613, 14.628034], [6.533298, 8.262859, 12.947598], [8.529649, 7.106736, 11.6327], [6.439601, 3.638368, 18.376868], [4.3964, 2.482245, 17.139024], [4.3964, 2.482245, 14.628034], [4.443249, 4.794491, 12.947598], [6.439601, 3.638368, 11.6327], [4.349552, 0.17, 18.376868], [4.67749, 16.355717, 17.139024], [4.67749, 16.355717, 14.628034], [2.353201, 1.326123, 12.947598], [4.349552, 0.17, 11.6327], [8.670194, 14.043472, 18.376868], [6.626994, 12.887349, 17.139024], [6.626994, 12.887349, 14.628034], [6.673843, 15.199595, 12.947598], [8.670194, 14.043472, 11.6327], [6.580146, 10.575104, 18.376868], [4.536945, 9.418981, 17.139024], [4.536945, 9.418981, 14.628034], [4.583794, 11.731227, 12.947598], [6.580146, 10.575104, 11.6327], [4.490097, 7.106736, 18.376868], [2.446897, 5.950613, 17.139024], [2.446897, 5.950613, 14.628034], [2.493746, 8.262859, 12.947598], [4.490097, 7.106736, 11.6327], [2.400049, 3.638368, 18.376868], [12.475504, 2.482245, 17.139024], [12.475504, 2.482245, 14.628034], [12.522353, 4.794491, 12.947598], [2.400049, 3.638368, 11.6327], [0.31, 0.17, 18.376868], [12.756594, 16.355717, 17.139024], [12.756594, 16.355717, 14.628034], [10.432305, 1.326123, 12.947598], [0.31, 0.17, 11.6327], [4.630642, 14.043472, 18.376868], [2.587442, 12.887349, 17.139024], [2.587442, 12.887349, 14.628034], [2.634291, 15.199595, 12.947598], [4.630642, 14.043472, 11.6327], [2.540594, 10.575104, 18.376868], [12.616049, 9.418981, 17.139024], [12.616049, 9.418981, 14.628034], [12.662898, 11.731227, 12.947598], [2.540594, 10.575104, 11.6327]]}, "relaxed": {"symbols": ["Pd", "Pd", "S", "S", "S", "S", "Pd", "Pd", "S", "S", "S", "S", "Pd", "Pd", "S", "S", "S", "S", "Pd", "Pd", "S", "S", "S", "S", "Pd", "Pd", "S", "S", "S", "S", "Pd", "Pd", "S", "S", "S", "S", "Pd", "Pd", "S", "S", "S", "S", "Se", "In", "Se", "In", "Se", "Se", "In", "Se", "In", "Se", "Se", "In", "Se", "In", "Se", "Se", "In", "Se", "In", "Se", "Se", "In", "Se", "In", "Se", "Se", "In", "Se", "In", "Se", "Se", "In", "Se", "In", "Se", "Se", "In", "Se", "In", "Se", "Se", "In", "Se", "In", "Se", "Se", "In", "Se", "In", "Se", "Se", "In", "Se", "In", "Se", "Se", "In", "Se", "In", "Se", "Se", "In", "Se", "In", "Se", "Se", "In", "Se", "In", "Se", "Se", "In", "Se", "In", "Se"], "cell": [[12.118656, 0.0, 0.0], [2.371139, 17.34184, 0.0], [0.0, 0.0, 25.307869]], "positions": [[12.033665, 12.338461, 7.606782], [8.405943, 11.093606, 7.756996], [7.966835, 8.895971, 7.185478], [8.871986, 13.28041, 8.316029], [10.57484, 10.63715, 7.058227], [6.207298, 11.576122, 8.37471], [9.631225, 7.380963, 7.805792], [5.992483, 6.144844, 7.804673], [5.592076, 3.946625, 7.176949], [6.397955, 8.337068, 8.44886], [8.182885, 5.712582, 7.167052], [3.77785, 6.598065, 8.332543], [7.243905, 2.426781, 7.834173], [3.602482, 1.196283, 7.851836], [5.571199, 16.370079, 7.14925], [4.017975, 3.401188, 8.438426], [5.794733, 0.751881, 7.219726], [1.378434, 1.630378, 8.391568], [7.203975, 14.81928, 7.76823], [3.569091, 13.581735, 7.640304], [3.159715, 11.390954, 6.996945], [3.962682, 15.7595, 8.32952], [5.778236, 13.153162, 7.050983], [13.488306, 14.019918, 8.20333], [4.774557, 9.871208, 7.741928], [1.155252, 8.619929, 7.674501], [12.833196, 6.423936, 7.077436], [1.566316, 10.830434, 8.227668], [3.350584, 8.192077, 7.036303], [11.101042, 9.065207, 8.355565], [2.361388, 4.903522, 7.73399], [10.870271, 3.663333, 7.735107], [10.432817, 1.497954, 7.035206], [11.301563, 5.846402, 8.37537], [0.940588, 3.215678, 7.087196], [8.692209, 4.111522, 8.42501], [12.077417, -0.043943, 7.680024], [10.836998, 16.052315, 7.711221], [10.384254, 13.881525, 7.006118], [8.935221, 0.895995, 8.36137], [13.008032, 15.643597, 6.963356], [8.667343, 16.467956, 8.454353], [12.624623, 7.13788, 18.215562], [10.624191, 5.999233, 16.927432], [10.511162, 5.981481, 14.415545], [10.574721, 8.285655, 12.723593], [12.633141, 7.174011, 11.458863], [10.549766, 3.685086, 18.182291], [8.519265, 2.53097, 16.961354], [8.408545, 2.513514, 14.454676], [8.46904, 4.786213, 12.689328], [10.4977, 3.601059, 11.441923], [8.442738, 0.243668, 18.270211], [8.784157, 16.411518, 17.063117], [8.665024, 16.39525, 14.561552], [6.320749, 1.336211, 12.788145], [8.335475, 0.127356, 11.566877], [12.764568, 14.09931, 18.32642], [10.728044, 12.946023, 17.110597], [10.666471, 12.884117, 14.606015], [10.65788, 15.199317, 12.976509], [12.633928, 14.046111, 11.589269], [10.676516, 10.600655, 18.306884], [8.663094, 9.463318, 17.035454], [8.613396, 9.418634, 14.525281], [8.602592, 11.754212, 12.915053], [10.608633, 10.660133, 11.529827], [8.612881, 7.114925, 18.220289], [6.579077, 5.998794, 16.972711], [6.510639, 5.932226, 14.463789], [6.577308, 8.252827, 12.874363], [8.547831, 7.12889, 11.42317], [6.497787, 3.671982, 18.20524], [4.480697, 2.530468, 16.955542], [4.361382, 2.501486, 14.444171], [4.424568, 4.804528, 12.766168], [6.414287, 3.638496, 11.420367], [4.3808, 0.239777, 18.252223], [4.757352, 16.394313, 17.001518], [4.639013, 16.393675, 14.490554], [2.274635, 1.3453, 12.734958], [4.290795, 0.180677, 11.455], [8.710379, 14.104649, 18.335678], [6.702935, 12.929912, 17.084719], [6.616535, 12.917033, 14.579917], [6.596917, 15.229351, 12.848949], [8.633331, 14.081987, 11.614634], [6.659847, 10.602383, 18.314988], [4.619116, 9.481315, 17.075237], [4.561716, 9.417753, 14.573957], [4.595331, 11.718903, 12.908938], [6.611183, 10.571623, 11.584366], [4.564394, 7.122946, 18.248712], [2.538757, 6.008329, 16.984617], [2.442923, 5.950332, 14.478274], [2.506742, 8.282445, 12.878732], [4.536365, 7.165398, 11.55275], [2.464026, 3.675444, 18.202218], [0.449544, 2.516656, 16.958536], [0.335945, 2.511183, 14.450978], [12.479046, 4.837996, 12.757928], [2.365708, 3.686006, 11.450568], [0.380718, 0.223397, 18.247479], [12.826165, 16.405431, 17.056124], [12.755368, 16.369514, 14.550376], [10.376088, 1.315894, 12.830001], [0.238166, 0.132619, 11.48728], [4.681545, 14.103137, 18.297074], [2.653323, 12.947453, 17.068451], [2.588433, 12.898395, 14.561393], [2.595726, 15.168564, 12.827206], [4.614199, 14.004202, 11.528309], [2.58789, 10.620653, 18.304914], [12.694163, 9.489663, 17.028959], [12.608869, 9.420648, 14.521247], [12.663093, 11.723815, 12.881724], [2.579616, 10.596131, 11.568634]]}}, "run_times": ["relaxation in r²SCAN+rVV10, in our DFT code (117 atoms): 276 s on 16 vCPUs (Intel Xeon).", "single point in r²SCAN+rVV10, in our DFT code, 3 runs (42 to 117 atoms): 22 to 242 s each on 16 vCPUs (AMD EPYC, Intel Xeon)."]}